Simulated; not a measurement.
{"formula": "PdP2", "space_group": "Pa-3", "property": "Bader charges", "method": {"name": "r²SCAN, with Bader's analysis of the density", "program": "our DFT code", "known_error": "In our tests on over 100 crystals, our DFT code's and VASP's mean charges of an element differed by 0.01 e in the median, and by about 0.3 e at most, in perchlorates, where our DFT code's match a calculation with all the electrons."}, "notes": ["A Bader charge is not an oxidation state: in a salt it's usually smaller, and in an alloy it also counts how the atoms share the space.", "Our own script averages the atoms' charges, and gives any maximum of the density on a bond between two like atoms of a non-metal or metalloid to those atoms."], "caution": "The crystal's structure or ground state is in some doubt; see the notes after the results.", "structure": {"cell": {"a": 5.741}, "sites": [["Pd", "4a", 0, 0, 0], ["P", "8c", 0.3907, 0.3907, 0.3907]], "relaxed_in": "r²SCAN", "starting_structure": "a calculated one from the Alexandria database"}, "values": {"mean_charges_e": {"Pd": 0.03, "P": -0.01}, "mean_basin_volumes_Å3": {"Pd": 15.4, "P": 16.0}}, "ground_state": {"method": "r²SCAN", "program": "our DFT code", "energy_above_hull_meV_per_atom": 59, "magnetic_order": "none"}, "notes_on_the_results": {"notes": ["The remaining notes are on the crystal's structure and ground state.", "The crystal lies 59 meV per atom above another structure of this formula, one from the Materials Project in space group C2/c.", "In r²SCAN, a gap as narrow as this crystal's is often half the real one, or less."]}, "run_times": {"this_property": ["Our DFT code, r²SCAN single point with Bader charges (12 atoms, 250 k-points): 15 s on 4 vCPUs (AMD EPYC)."]}}